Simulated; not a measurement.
{"formula": "LuAlO3", "space_group": "Cmcm", "property": "spin–orbit splittings at the band edges", "method": {"name": "r²SCAN with spin–orbit coupling", "program": "dft", "known_error": "In our tests on 11 semiconductors with no atom heavier than tellurium, r²SCAN's split-off energies were typically 5% under the measured ones (in Carrier and Wei, arXiv:cond-mat/0403409), while its gaps are usually too narrow, and its spin splittings have had only one test against measurement (Sakano et al., arXiv:1205.3005)."}, "notes": ["The bands, and so the gap, were made self-consistent with spin–orbit coupling, with no atom moved.", "The crystal has an inversion, which with time reversal keeps every level twofold, so no band's spins are split.", "r²SCAN puts lutetium's filled 4f level too high, so it may form the valence top here or mix into it, where a real crystal's doesn't.", "The remaining notes are on the crystal's structure and ground state.", "The gap in r²SCAN is typically 20 to 30% too narrow, by our tests."], "caution": "The crystal's structure or ground state is in some doubt; see the notes after the results.", "structure": {"cell": {"a": 11.059, "b": 6.355, "c": 10.317}, "sites": [["Lu", "4a", 0, 0, 0], ["Lu", "8e", 0.3323, 0, 0], ["Al", "4c", 0, 0.3804, 0.25], ["Al", "8g", 0.1397, 0.8063, 0.25], ["O", "4c", 0, 0.9461, 0.25], ["O", "8f", 0, 0.3169, 0.0831], ["O", "8g", 0.1361, 0.5272, 0.25], ["O", "16h", 0.1758, 0.1574, 0.5875]], "relaxed_in": "r²SCAN", "starting_structure": "a calculated one from the Materials Project"}, "values": {"r²SCAN_gap_without_the_coupling_eV": 4.13, "r²SCAN_gap_with_the_coupling_eV": 4.07, "valence_top_at": "Γ", "conduction_bottom_at": "Γ", "valence_spin_splitting_meV": 0, "valence_spin_splitting_coefficient_α_eV_Å": 0, "conduction_spin_splitting_meV": 0, "conduction_spin_splitting_coefficient_α_eV_Å": 0}, "ground_state": {"method": "r²SCAN", "program": "dft", "energy_above_hull_meV_per_atom": 112, "magnetic_order": "none"}, "notes_on_the_results": {"notes": ["Without the coupling, neither edge is a threefold level that lies clear of the other bands, so no split-off energy is given.", "The remaining notes are on the crystal's structure and ground state.", "Started from a learned potential's guess instead, DFT relaxes the crystal into another form, with space group P6_3/mmc and 11.29 Å³ per atom, which is 29 meV per atom lower.", "Another structure of this formula, one from the Materials Project in space group Pnma, lies 104 meV per atom below the crystal."]}, "run_times": {"this_property": ["r²SCAN+SOC single point with band energies (30 atoms, 24 k-points, with a search for the band edges over many further k-points): 17 s on 16 vCPUs (AMD EPYC)."]}}